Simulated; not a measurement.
{"what": "The passage of one Ru atom through monolayer 1H-MoS₂ with one S vacancy in the upper face.", "series": ["Metals through monolayer 1H-MoS₂ with one S vacancy in the upper face (the metal changes)", "Ru through monolayer 1H-MoS₂ with one S vacancy in the upper face, under biaxial tension (the strain changes)", "Ru through openings in monolayer 1H-MoS₂ (the opening changes)", "Ru through sheets with one chalcogen vacancy in the upper face (the sheet changes)"], "method": "Plane-wave PAW DFT in our DFT code, with a smooth cutoff about 450 eV, Gaussian smearing of 0.01 eV, a dipole correction and a search for lower electronic states at each minimum and top. Structures, and every value that names no other method, are from r²SCAN+rVV10 on Γ alone, at its own lattice constant. The values of HSE06+rVV10, rev-vdW-DF2, RPBE are single points at those structures, and not their own minima or saddles. HSE06's rVV10 has our DFT code's own fitted damping. RPBE has no dispersion. Each value under energies includes the change that r²SCAN+rVV10 gave on a Γ-centred 3×3 k-mesh. The periodic cell is neutral, with one guest, and the sheet free-standing, with no substrate, metal film or field. Energies are static, with no zero-point or thermal terms, and with collinear spin and no spin–orbit coupling.", "search": "The learned potential PET-MAD-S 1.6 proposed the structures: it dropped the atom on up to ten spots of each face (or of one, where they're alike) and put it at 16 random places in the sheet, all within 2.4 Å of the defect's middle, and relaxed 14 ways through, of which 3 had their minima relaxed in DFT. The minima and tops given here were then relaxed in r²SCAN+rVV10, with every atom free and the cell fixed, the tops by a climbing elastic band. The atom was also dropped into the widest channel in r²SCAN+rVV10 itself. The path is the lowest over all those hops, which may be joined through copies by symmetry. Hops that looked far lower than the highest weren't climbed. No path was tried on which the atom stays behind in place of one of the sheet's, so a lower route may exist.", "lab_check": "The barriers are unchecked, as we found no measured one for a metal's passage through a known opening. Against related measurements, mostly on supported sheets or bulk crystals, r²SCAN+rVV10 missed two of our marks. Taking a top under the free atom's energy plus 0.3 eV as passable, it gave 4 of 5 reported outcomes (3 of them inferred with DFT's help), but not the only one that was blocked, Au at bilayer silica. For K on graphene it gave a binding 46% (0.46 eV) stronger, and a height just over 7% lower, than those on graphite, against marks of 25% and 7%. It met our marks on 6 bond lengths in graphene's holes (1.2% off on average; 4 are EXAFS fits of N-doped carbon powders) and on adatoms' sites and magnetism (5 of 6 right, but not Co's site).", "known_errors": "The search can miss a lower path or minimum. A second one, with other random starts and twice the effort, moved 5 of 58 random cases' barriers by over 0.1 eV: one down by 0.4 eV (53%), and four up by 8 to 14%. Another learned potential led DFT to a barrier over 0.1 eV lower in 2 of 27 (by 4 to 5%), and to such a deeper minimum in 1 of 28 (by 7% of its binding). Cells about twice as large moved 10 barriers by 0.05 eV on average (1.5% of their mean, but 45% of the smallest), and their binding energies by up to 7%, though the cases that depend most on the k-mesh weren't among them. In 4 cases VASP, on the same structures, differed by up to 0.02 eV in the barrier (at most 8%) and up to 0.13 eV in the binding energy (29% of that one).", "definitions": "A minimum counts if the guest has pulled none of the sheet's atoms from its place and lies within 3.2 Å of the defect's axis, or else only where no other was found. A landing is the lowest such one that an atom dropped from that side relaxed into, which can lie within the sheet, or at which the proposed paths stopped at over 2.1 Å from the middle on that side, if the way from there has the same top. A barrier is the path's top over that landing, so it leaves out the energy to get away again afterwards. The binding energy is the free atom's and the empty sheet's, less that of the deepest minimum that counts, which needn't lie on the path. A height is over the sheet's middle plane, as that lies about the atom. The solid metal is hcp Ru.", "empty_sheet": {"cell": "Mo27S53", "unstrained_lattice_constant_A": 3.172, "faces_are_alike": false, "widest_straight_channel_radius_to_the_nuclei_A": 1.76, "cell_moment_muB": {"r²SCAN+rVV10": 0.0, "HSE06+rVV10": 0.0, "rev-vdW-DF2": 0.0, "RPBE": 0.0}, "highest_filled_and_lowest_empty_level_from_the_upper_vacuum_eV": {"r²SCAN+rVV10": [-6.08, -4.83], "HSE06+rVV10": [-6.37, -4.65]}, "about": "This is the lowest form that was found from starts near the plain cut. One whose atoms have hopped to other sites could be lower.", "largest_move_as_the_opening_relaxed_A": 0.1}, "free_atom_moment_muB": {"r²SCAN+rVV10": 4.0, "HSE06+rVV10": 4.0, "rev-vdW-DF2": 4.0, "RPBE": 4.0}, "outcome": "In r²SCAN+rVV10 the cell's moment is 2 μB at the upper landing and 0 at the top, so the barrier assumes that the spin changes freely on the way.", "energies": {"barrier_from_above_eV": {"r²SCAN+rVV10": 4.2, "HSE06+rVV10": 4.29, "rev-vdW-DF2": 3.8, "RPBE": 4.04}, "barrier_from_below_eV": {"r²SCAN+rVV10": 2.25, "HSE06+rVV10": 2.17, "rev-vdW-DF2": 2.05, "RPBE": 2.42}, "binding_energy_eV": {"r²SCAN+rVV10": 4.86, "HSE06+rVV10": 4.69, "rev-vdW-DF2": 4.99, "RPBE": 3.94}, "top_over_the_free_atom_eV": {"r²SCAN+rVV10": -0.66, "HSE06+rVV10": -0.4, "rev-vdW-DF2": -1.19, "RPBE": 0.1}, "deepest_minimum_over_the_solid_metal_eV": {"r²SCAN+rVV10": 1.81}, "top_over_the_solid_metal_eV": {"r²SCAN+rVV10": 6.01}, "deepest_minimum_over_an_adatom_on_the_perfect_sheet_eV": {"r²SCAN+rVV10": -2.01, "HSE06+rVV10": -2.2, "rev-vdW-DF2": -1.79, "RPBE": -1.68}, "top_over_an_adatom_on_the_perfect_sheet_eV": {"r²SCAN+rVV10": 2.19, "HSE06+rVV10": 2.09, "rev-vdW-DF2": 2.0, "RPBE": 2.36}}, "agreement": {"barrier_from_above": "The 4 functionals span 0.49 eV (12% of r²SCAN+rVV10's value), and agree on the sign.", "binding_energy": "The 4 functionals span 1.05 eV (22% of r²SCAN+rVV10's value), and agree on the sign.", "top_over_the_free_atom": "The 4 functionals span 1.29 eV (195% of r²SCAN+rVV10's value), and differ in sign."}, "rates": {"about": "log₁₀ of the passages a second of an atom at the upper landing, by Arrhenius's law with an assumed, and not calculated, attempt frequency of 10¹³ per second. It leaves out getting away on the far side, and the atom's leaving by easier ways.", "at_100_C": {"r²SCAN+rVV10": -43.7, "HSE06+rVV10": -44.9, "rev-vdW-DF2": -38.3, "RPBE": -41.6, "spread_in_decades": 6.6}, "at_400_C": {"r²SCAN+rVV10": -18.4, "HSE06+rVV10": -19.1, "rev-vdW-DF2": -15.5, "RPBE": -17.2, "spread_in_decades": 3.7}}, "landing_from_above": {"height_A": 1.92, "nearest_neighbours_A": {"Mo": [2.62, 2.64, 2.66]}, "guest_hirshfeld_moment_muB": 1.87, "guest_bader_charge_e": 0.12, "largest_move_of_a_sheet_atom_A": 0.04, "cell_moment_muB": {"r²SCAN+rVV10": 2.0, "HSE06+rVV10": 2.0, "rev-vdW-DF2": 2.0, "RPBE": 2.0}, "highest_filled_and_lowest_empty_level_from_the_upper_vacuum_eV": {"r²SCAN+rVV10": [-5.37, -4.35], "HSE06+rVV10": [-5.97, -4.16]}}, "landing_from_below": {"height_A": -2.69, "nearest_neighbours_A": {"S": [2.23, 2.24, 2.29], "Mo": [2.66]}, "guest_hirshfeld_moment_muB": 1.34, "guest_bader_charge_e": 0.44, "largest_move_of_a_sheet_atom_A": 0.21, "cell_moment_muB": {"r²SCAN+rVV10": 2.0, "HSE06+rVV10": 2.0, "rev-vdW-DF2": 2.0, "RPBE": 2.0}, "highest_filled_and_lowest_empty_level_from_the_upper_vacuum_eV": {"r²SCAN+rVV10": [-5.61, -5.09], "HSE06+rVV10": [-5.81, -4.85]}}, "top_of_the_path": {"height_A": -0.57, "nearest_neighbours_A": {"Mo": [2.14, 2.41, 2.64, 3.04], "S": [2.23, 2.36, 2.66]}, "guest_hirshfeld_moment_muB": 0.49, "guest_bader_charge_e": 0.09, "sheet_bonds_opened": ["Mo–S from 2.37 to 3.79 Å"], "largest_move_of_a_sheet_atom_A": 0.74, "cell_moment_muB": {"r²SCAN+rVV10": 0.0, "HSE06+rVV10": 0.0, "rev-vdW-DF2": 0.0, "RPBE": 0.0}, "highest_filled_and_lowest_empty_level_from_the_upper_vacuum_eV": {"r²SCAN+rVV10": [-5.69, -5.19], "HSE06+rVV10": [-6.03, -5.0]}, "energy_of_bending_the_sheet_alone_eV": 5.84}, "path": {"about": "From above to below, in r²SCAN+rVV10, without the finer mesh. Energies count from the landing from above, and the images' include the smearing's entropy.", "steps": [{"minimum_eV": 0.0, "height_A": 1.92, "nearest_neighbours_A": {"Mo": [2.62, 2.64, 2.66]}}, {"hop": "climbed", "top_eV": 4.17, "images_height_A": [1.92, 1.68, 0.88, 0.24, -0.08, -0.57, -1.06, -1.31, -1.39], "images_eV": [0.0, 0.54, 2.16, 3.95, 3.92, 4.17, 3.95, 3.02, 2.72], "images_cell_moment_muB": [2.0, 2.0, 2.0, 0.0, 0.0, 0.0, 0.0, 0.0, 0.0]}, {"minimum_eV": 2.72, "height_A": -1.39, "nearest_neighbours_A": {"Mo": [2.15, 2.73, 2.82], "S": [2.23, 2.24, 2.69]}}, {"hop": "climbed", "top_eV": 3.22, "images_height_A": [-1.39, -1.65, -1.64, -1.48, -1.54, -2.19, -2.69], "images_eV": [2.72, 3.22, 2.45, 2.37, 2.18, 2.75, 1.94], "images_cell_moment_muB": [0.0, 0.0, 2.0, 0.0, 0.0, 2.0, 2.0], "its_dips_relaxed": [{"minimum_eV": 2.07, "height_A": -1.3, "nearest_neighbours_A": {"Mo": [2.14, 2.89, 2.89], "S": [2.22, 2.22, 2.55]}}]}, {"minimum_eV": 1.94, "height_A": -2.69, "nearest_neighbours_A": {"S": [2.23, 2.24, 2.29], "Mo": [2.66]}}], "crosses_this_far_from_the_axis_A": 1.4, "higher_paths_tops_eV": [4.4]}, "structures": {"about": "Cartesian positions in Å, from r²SCAN+rVV10, of the guest and of 24 of the sheet's atoms about its way.", "cell": [[14.276, 8.242, 0.0], [-14.276, 8.242, 0.0], [0.0, 0.0, 17.0]], "empty": ["Mo 3.14 -1.81 -0.03", "S 4.72 -2.73 1.55", "S 4.76 -2.75 -1.55", "Mo 1.53 0.89 -0.08", "S 3.08 0.00 1.52", "S 3.16 0.02 -1.60", "Mo 4.74 0.92 0.00", "Mo -1.53 0.89 -0.08", "S 0.00 0.00 -1.65", "S -1.54 2.67 1.52", "S -1.60 2.73 -1.60", "Mo 0.00 3.63 -0.03", "S 1.54 2.66 1.52", "S 1.60 2.73 -1.60", "Mo 3.16 3.65 0.00", "Mo -3.14 -1.81 -0.03", "S -1.54 -2.66 1.52", "S -1.56 -2.75 -1.60", "Mo 1.58 -4.56 0.00", "Mo 0.00 -1.77 -0.08", "S 1.54 -2.66 1.52", "S 1.56 -2.75 -1.60", "S -3.08 0.00 1.52", "S -3.16 0.02 -1.60"], "landing_from_above": ["Ru 0.03 -0.01 1.82", "Mo 3.17 -1.83 -0.04", "S 4.74 -2.73 1.55", "S 4.78 -2.76 -1.56", "Mo 1.56 0.90 -0.10", "S 3.08 -0.01 1.51", "S 3.20 0.00 -1.61", "Mo 4.74 0.91 0.00", "Mo -1.56 0.90 -0.10", "S 0.00 0.00 -1.66", "S -1.53 2.67 1.52", "S -1.59 2.76 -1.60", "Mo 0.00 3.66 -0.03", "S 1.54 2.68 1.51", "S 1.60 2.77 -1.61", "Mo 3.16 3.66 0.00", "Mo -3.16 -1.83 -0.03", "S -1.55 -2.67 1.51", "S -1.60 -2.77 -1.61", "Mo 1.58 -4.56 0.01", "Mo 0.00 -1.81 -0.10", "S 1.55 -2.65 1.52", "S 1.60 -2.76 -1.61", "S -3.08 -0.01 1.52", "S -3.19 0.00 -1.60"], "landing_from_below": ["Ru 1.66 0.95 -2.85", "Mo 3.13 -1.85 -0.05", "S 4.72 -2.72 1.55", "S 4.77 -2.78 -1.55", "Mo 1.54 0.90 -0.19", "S 3.04 0.01 1.44", "S 3.30 -0.07 -1.73", "Mo 4.75 0.93 -0.02", "Mo -1.54 0.90 -0.09", "S -0.07 -0.04 -1.72", "S -1.53 2.67 1.52", "S -1.62 2.74 -1.60", "Mo -0.03 3.64 -0.05", "S 1.53 2.63 1.44", "S 1.59 2.88 -1.71", "Mo 3.18 3.65 -0.02", "Mo -3.14 -1.81 -0.03", "S -1.53 -2.66 1.52", "S -1.57 -2.77 -1.59", "Mo 1.58 -4.57 0.01", "Mo 0.01 -1.79 -0.09", "S 1.54 -2.67 1.52", "S 1.57 -2.78 -1.61", "S -3.06 0.00 1.52", "S -3.18 0.03 -1.59"], "top_of_the_path": ["Ru 1.22 -0.36 -0.70", "Mo 3.31 -1.86 -0.08", "S 4.77 -2.76 1.59", "S 4.87 -2.79 -1.58", "Mo 1.90 1.43 0.28", "S 3.28 -0.03 1.59", "S 3.35 0.00 -1.65", "Mo 4.82 0.96 0.07", "Mo -1.58 0.75 -0.28", "S -0.48 -0.27 -2.15", "S -1.49 2.51 1.45", "S -1.52 2.73 -1.59", "Mo 0.06 3.70 0.06", "S 1.56 3.04 1.87", "S 1.71 2.95 -1.47", "Mo 3.25 3.84 0.13", "Mo -3.26 -1.90 -0.16", "S -1.69 -2.79 1.41", "S -1.90 -3.04 -1.86", "Mo 1.55 -4.55 -0.06", "Mo -0.40 -2.12 -0.39", "S 1.41 -2.56 1.30", "S 1.60 -2.78 -1.72", "S -3.05 -0.09 1.40", "S -3.32 -0.01 -1.69"]}, "run_times": ["relaxation with r²SCAN+rVV10 in our DFT code (3 atoms): 6 s on 8 vCPUs (AMD EPYC).", "starting structures, relaxed by the learned potential PET-MAD-S 1.6 (80 atoms): 50 s on 4 vCPUs (AMD EPYC).", "r²SCAN+rVV10 relaxations in our DFT code, with searches for lower electronic states, 24 runs (80 to 81 atoms): 90 to 507 s each on 16 vCPUs (AMD EPYC).", "a search for resting places and paths, by the learned potential PET-MAD-S 1.6 (81 atoms): 1,724 s on 8 vCPUs (Intel Xeon).", "r²SCAN+rVV10 climbing elastic band in our DFT code, with a search for lower electronic states at its top, 6 runs (81 atoms): 737 to 1,678 s each on 16 vCPUs (AMD EPYC).", "single points in our DFT code, with searches for lower electronic states, by r²SCAN+rVV10, rev-vdW-DF2, RPBE, 5 runs (1 to 81 atoms): 30 to 1,025 s each on 16 vCPUs (AMD EPYC).", "HSE06+rVV10 single point in our DFT code, started from r²SCAN+rVV10's, with searches for lower electronic states, 5 runs (1 to 81 atoms): 26 to 75 s each on one H200.", "single points in our DFT code, with searches for lower electronic states, by r²SCAN+rVV10 (80 atoms): 171 s on 16 vCPUs (AMD EPYC).", "r²SCAN+rVV10 relaxation of the solid metal in our DFT code (2 atoms): 10 s on 8 vCPUs (AMD EPYC)."]}